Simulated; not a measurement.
{"formula": "BaNi2P4", "space_group": "Fddd", "property": "orbital make-up of the electronic states", "method": {"name": "r²SCAN, with Löwdin's projections of the states", "program": "our DFT code", "known_error": "In our tests on 61 crystals, our DFT code and VASP agreed within 0.05 eV on a centre and 1 point on a share nine times in ten, but another choice of orbitals often changes a share by 10 to 60% of itself, and typically moves a centre by 0.1 eV, or by 0.3 for an early metal's d and 0.7 for a metal's p."}, "notes": ["Our DFT code projects the states on free atoms' orbitals, made orthogonal by Löwdin's method, and our own script averages over energy, so counts and shares are approximate.", "A shell's centre is the mean energy of the middle 80% of its filled states, over all its element's atoms, and its marks are the means around their 10% and 90% points. Its count includes its share of the bonds, so a formally empty shell has one too.", "Energies are from the Fermi level, and states are counted down to −12 eV, or −17 for Ba 5p and P 3p. A shell may have gaps between its marks, so its centre is a mean and needn't be a level. Weight in a distant band can pull a mark far out, and the centre too.", "Densities of states are of both spins, and are converged to about 5%, except beside narrow peaks and in dips. Those at the Fermi level are averaged over about 0.1 eV, so beside a steep edge they take in its tail.", "The rest of the states lies in shells that aren't named, such as most elements' outer s, or in no orbital, as between the atoms. Most metals' empty p shells aren't projected on, so their neighbours' counts and shares take in part of that weight.", "The empty d shell of Ba is projected on for the shares, and not for the counts.", "The d shell of Ba is wide enough to take in part of the neighbours' states, so its weight at the Fermi level can be too high.", "These states are calculated without spin–orbit coupling, which would split Ba 5p."], "caution": "The crystal's structure or ground state is in some doubt; see the notes after the results.", "values": {"filled_shells": {"Ba 5p": {"electrons_per_atom": 6.0, "centre_eV": -13.09, "lower_mark_eV": -14.2, "upper_mark_eV": -11.2}, "Ni 3d": {"electrons_per_atom": 8.9, "centre_eV": -2.31, "lower_mark_eV": -4.2, "upper_mark_eV": -0.8}, "P 3p": {"electrons_per_atom": 3.7, "centre_eV": -4.43, "lower_mark_eV": -9.1, "upper_mark_eV": -1.2}}, "states_at_the_fermi_level_per_eV_per_atom": 0.37, "mean_states_per_eV_per_atom_in_ranges_from_the_fermi_level": {"−1.5 to 0 eV": 0.65, "−0.3 to 0 eV": 0.44, "0 to 0.3 eV": 0.34, "0 to 1.5 eV": 0.26}, "shares_at_the_fermi_level_percent": {"Ni 3d": 45, "P 3p": 39, "Ba 5d": 6, "the rest": 11}, "states_at_the_fermi_level_per_eV_per_atom_of_its_element": {"Ba 5d": 0.15, "Ni 3d": 0.57, "P 3p": 0.25}}, "structure": {"origin_choice": 2, "cell": {"a": 5.278, "b": 9.801, "c": 18.818}, "sites": [["Ba", "8a", 0.125, 0.125, 0.125], ["Ni", "16g", 0.125, 0.125, 0.5053], ["P", "32h", 0.0658, 0.3179, 0.5669]], "relaxed_in": "r²SCAN", "starting_structure": "a guess, made by putting other elements into another crystal's structure, and relaxing or resizing it with learned potentials"}, "ground_state": {"method": "r²SCAN", "program": "our DFT code", "energy_above_hull_meV_per_atom": 25, "magnetic_order": "none"}, "notes_on_the_results": {"notes": ["Within 1.5 eV of the Fermi level the density of states, per eV and atom and averaged over about 0.1 eV, is highest (1.01) at the lower end of that range. Within 1.5 eV of the Fermi level it is lowest (0.18) at +1.25 eV.", "The remaining notes are on the crystal's structure and ground state.", "The crystal lies 25 meV per atom above another structure of this formula, one from the Materials Project in space group Immm."]}, "run_times": {"this_property": ["Our DFT code, r²SCAN single point with density of states, 2 runs (14 atoms, 8×8×8 k-mesh, 15×15×15 k-mesh for the density of states): 36 s to 2.0 min each on 16 vCPUs.", "Of these, the runs added for the analysis of the shells (methods run: r²SCAN) used 9.6 vCPU-minutes.", "Of these, the runs added for the analysis of the Fermi level (methods run: r²SCAN) used 32 vCPU-minutes.", "A calculation may also rest on runs that weren't added for it."]}}